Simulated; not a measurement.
{"series": "Selective deposition: SiH₂(NEt₂)₂ [bis(diethylamino)silane] on each surface", "what_changes": "the surface", "about": "These values are gathered from the members' own records, and the series may have further members that aren't given here. A pair of members is compared in the methods that have both. The methods disagree on it if two put it in opposite orders, each by more than any stated margin, and it's otherwise too close to tell if one is within that margin. Signs are counted likewise. A percentage is null where the mean size is within the margin. Agreement between methods doesn't show that they're right.", "quantities": [{"quantity": "the whole molecule's adsorption energy, in eV", "methods_and_checks": ["Plane-wave PAW DFT on slabs in the DFT code. Learned potentials proposed the structures, r²SCAN+rVV10 converged them, and any other method is a single point on those. Energies have no zero-point terms. The fastest of the searched reactions is taken for each member, by transition-state theory at 250 °C and 10 Pa, so its sort can change along the series. No rate can exceed the gas's collisions with a site. A star marks what is bound to the surface, and an amorphous face is one small patch, whose sites may not be typical. A product can fall back until its by-product leaves, or until a further step uses it up, which is assumed to take a second. An H atom that splits off an arriving molecule on a metal is assumed not to return. This method's transition states missed our check against measurements: r²SCAN+rVV10 put 18 of 19, mostly of small molecules on silicon and metals, lower against the gas than experiments do, and was off by 0.38 eV on average (76% of their mean size, or 3.7 decades in a rate at 250 °C), and rev-vdW-DF2 by 0.30 eV (59%). A second check judged r²SCAN+rVV10's mean errors by pass marks that we fixed beforehand. Its measurements are mostly of small molecules, and its desorptions mostly of weakly bound ones, near 200 K. The 55 free-energy barriers to desorption from metals were 22% off, mostly too high, which passes, but is no better than guessing one value for all (rev-vdW-DF2 was 30% off, mostly too low, and misses). Without Au and Ag r²SCAN+rVV10's error is 32%, which would miss. The 31 on bare oxides and graphite were 18% off, which passes (rev-vdW-DF2 was 29% off, and misses). The 20 prefactors of desorption were 1.5 decades off, mostly too high, which only just passes, but is no better than guessing one value for all. The 16 free-energy barriers to a first reaction on metals were 26% off, mostly too low, which misses (rev-vdW-DF2 was 26% off, mostly too low, and misses). The 14 free-energy barriers to a layer's decomposition on metals were 51% off, mostly too high, which misses, and is no better than guessing one value for all (rev-vdW-DF2 was 50% off, and misses). The worst was four times too high, in a perfect layer that left its fragments no free site, and 3 more layers gave no value. The 10 chances that a precursor reacts at a collision were 4.2 decades off, too high in 8, which misses, and is no better than guessing one value for all (rev-vdW-DF2 was 4.0 decades off, too high in 8, and misses). About half of those references are our estimates from the dose that saturates a face, whereas the calculation is for its best site. The 12 chances that H₂ or CH₄ reacts at a collision with a metal were 1.6 decades off, too high in 12, which passes (rev-vdW-DF2 was 1.0 decades off, too high in 10, and passes). The 43 full layers' densities were 27% off, which misses. On metals the outcome was right for 42 of 43 molecules that react on heating, and 18 of 27 that leave whole, which misses. Another 5 of its slowest cases hadn't ended. No rate was checked for a precursor of Mo, Ru or Hf, on a native oxide, or for any precursor on a layer. These are calculated steps on ideal slabs, and no forecast of whether or where a film grows, even where the methods agree. A rule that we built on such steps called 22 of 50 published cases of selective deposition rightly (44%), where always saying “no selectivity” gets 25."], "members": [{"member": "amorphous SiO₂ with 4.1 OH per nm²", "r²SCAN+rVV10": -1.17, "rev-vdW-DF2": -1.11, "optB88-vdW": -1.46, "HSE06-D3(BJ)": -1.25, "ωB97M-V": -1.16}, {"member": "amorphous Si₃N₄ with 4.3 NH₂ and 4.3 NH per nm²", "note": "Its cell is the wider one.", "r²SCAN+rVV10": -0.91, "rev-vdW-DF2": -0.81, "optB88-vdW": -1.12, "HSE06-D3(BJ)": -1.01, "ωB97M-V": -1.02}, {"member": "bare Cu(111)", "note": "Its cell is the wider one.", "r²SCAN+rVV10": -1.79, "rev-vdW-DF2": -1.2, "optB88-vdW": -1.2}, {"member": "bare Mo(110)", "note": "The bound molecule comes within 2.4 Å of its periodic image, so its energy includes that contact.", "r²SCAN+rVV10": -3.65, "rev-vdW-DF2": -3.24, "optB88-vdW": -3.2}, {"member": "bare Ru(0001)", "note": "Its cell is the wider one. One of its paths starts from a minimum at about -4.3 eV in r²SCAN+rVV10, which lies below the bound molecule but wasn't counted as whole. A molecule that settles there is held more firmly, and may face higher barriers, than is given.", "r²SCAN+rVV10": -1.57, "rev-vdW-DF2": -1.21, "optB88-vdW": -1.36}, {"member": "bare W(110)", "note": "The bound molecule comes within 2.5 Å of its periodic image, so its energy includes that contact.", "r²SCAN+rVV10": -4.07, "rev-vdW-DF2": -3.5, "optB88-vdW": -3.4}, {"member": "methylated amorphous SiO₂ (a model of SiOCH), with 2.8 Si–CH₃ and 1.4 OH per nm²", "r²SCAN+rVV10": -1.03, "rev-vdW-DF2": -0.96, "optB88-vdW": -1.29, "HSE06-D3(BJ)": -1.09, "ωB97M-V": -1.06}], "agreement": {"margin": 0.03, "all methods": {"on_each_member's_sign": {"agree": 7, "disagree": 0}, "on_each_pair's_order": {"agree": 17, "disagree": 4}}, "rev-vdW-DF2 against r²SCAN+rVV10": {"on_each_member's_sign": {"agree": 7, "disagree": 0}, "on_each_pair's_order": {"agree": 20, "disagree": 0, "too_close_to_tell": 1}, "mean_difference": 0.309, "mean_absolute_difference_as_percent_of_the_mean_size": 15.2, "mean_absolute_difference_in_changes_between_members_as_percent_of_their_mean_size": 18.9}, "optB88-vdW against r²SCAN+rVV10": {"on_each_member's_sign": {"agree": 7, "disagree": 0}, "on_each_pair's_order": {"agree": 17, "disagree": 4}, "mean_difference": 0.166, "mean_absolute_difference_as_percent_of_the_mean_size": 18.9, "mean_absolute_difference_in_changes_between_members_as_percent_of_their_mean_size": 34.2}, "HSE06-D3(BJ) against r²SCAN+rVV10": {"on_each_member's_sign": {"agree": 3, "disagree": 0}, "on_each_pair's_order": {"agree": 3, "disagree": 0}, "mean_difference": -0.08, "mean_absolute_difference_as_percent_of_the_mean_size": 7.7, "mean_absolute_difference_in_changes_between_members_as_percent_of_their_mean_size": 15.4}, "ωB97M-V against r²SCAN+rVV10": {"on_each_member's_sign": {"agree": 3, "disagree": 0}, "on_each_pair's_order": {"agree": 3, "disagree": 0}, "mean_difference": -0.0433, "mean_absolute_difference_as_percent_of_the_mean_size": 4.8, "mean_absolute_difference_in_changes_between_members_as_percent_of_their_mean_size": 46.2}}}, {"quantity": "the energy of the fastest reaction's top, from the reactants, in eV", "methods_and_checks": ["Plane-wave PAW DFT on slabs in the DFT code. Learned potentials proposed the structures, r²SCAN+rVV10 converged them, and any other method is a single point on those. Energies have no zero-point terms. The fastest of the searched reactions is taken for each member, by transition-state theory at 250 °C and 10 Pa, so its sort can change along the series. No rate can exceed the gas's collisions with a site. A star marks what is bound to the surface, and an amorphous face is one small patch, whose sites may not be typical. A product can fall back until its by-product leaves, or until a further step uses it up, which is assumed to take a second. An H atom that splits off an arriving molecule on a metal is assumed not to return. This method's transition states missed our check against measurements: r²SCAN+rVV10 put 18 of 19, mostly of small molecules on silicon and metals, lower against the gas than experiments do, and was off by 0.38 eV on average (76% of their mean size, or 3.7 decades in a rate at 250 °C), and rev-vdW-DF2 by 0.30 eV (59%). A second check judged r²SCAN+rVV10's mean errors by pass marks that we fixed beforehand. Its measurements are mostly of small molecules, and its desorptions mostly of weakly bound ones, near 200 K. The 55 free-energy barriers to desorption from metals were 22% off, mostly too high, which passes, but is no better than guessing one value for all (rev-vdW-DF2 was 30% off, mostly too low, and misses). Without Au and Ag r²SCAN+rVV10's error is 32%, which would miss. The 31 on bare oxides and graphite were 18% off, which passes (rev-vdW-DF2 was 29% off, and misses). The 20 prefactors of desorption were 1.5 decades off, mostly too high, which only just passes, but is no better than guessing one value for all. The 16 free-energy barriers to a first reaction on metals were 26% off, mostly too low, which misses (rev-vdW-DF2 was 26% off, mostly too low, and misses). The 14 free-energy barriers to a layer's decomposition on metals were 51% off, mostly too high, which misses, and is no better than guessing one value for all (rev-vdW-DF2 was 50% off, and misses). The worst was four times too high, in a perfect layer that left its fragments no free site, and 3 more layers gave no value. The 10 chances that a precursor reacts at a collision were 4.2 decades off, too high in 8, which misses, and is no better than guessing one value for all (rev-vdW-DF2 was 4.0 decades off, too high in 8, and misses). About half of those references are our estimates from the dose that saturates a face, whereas the calculation is for its best site. The 12 chances that H₂ or CH₄ reacts at a collision with a metal were 1.6 decades off, too high in 12, which passes (rev-vdW-DF2 was 1.0 decades off, too high in 10, and passes). The 43 full layers' densities were 27% off, which misses. On metals the outcome was right for 42 of 43 molecules that react on heating, and 18 of 27 that leave whole, which misses. Another 5 of its slowest cases hadn't ended. No rate was checked for a precursor of Mo, Ru or Hf, on a native oxide, or for any precursor on a layer. These are calculated steps on ideal slabs, and no forecast of whether or where a film grows, even where the methods agree. A rule that we built on such steps called 22 of 50 published cases of selective deposition rightly (44%), where always saying “no selectivity” gets 25."], "members": [{"member": "amorphous SiO₂ with 4.1 OH per nm²", "note": "O–H* + SiH₂(NEt₂)₂ → O–SiH₂(NEt₂)* + HNEt₂. Its top is a saddle that a separate search of ours found, and wasn't converged again here. ", "r²SCAN+rVV10": -1.0, "rev-vdW-DF2": -0.94, "optB88-vdW": -1.21, "HSE06-D3(BJ)": -0.98, "ωB97M-V": -0.97}, {"member": "amorphous Si₃N₄ with 4.3 NH₂ and 4.3 NH per nm²", "note": "N–H* + SiH₂(NEt₂)₂ → N–SiH₂(NEt₂)* + HNEt₂. Its cell is the wider one.", "r²SCAN+rVV10": 0.45, "rev-vdW-DF2": 0.5, "optB88-vdW": 0.32, "HSE06-D3(BJ)": 0.33, "ωB97M-V": 0.53}, {"member": "bare Cu(111)", "note": "SiH₂(NEt₂)₂ → SiH(NEt₂)₂* + H*. Its cell is the wider one.", "r²SCAN+rVV10": -1.71, "rev-vdW-DF2": -1.1, "optB88-vdW": -1.08}, {"member": "bare Mo(110)", "note": "SiH₂(NEt₂)₂ → SiH(NEt₂)₂* + H*. A path with no barrier was found. The bound molecule comes within 2.4 Å of its periodic image, so its energy includes that contact."}, {"member": "bare Ru(0001)", "note": "SiH₂(NEt₂)₂ → SiH(NEt₂)₂* + H*. A path with no barrier was found. Its cell is the wider one. One of its paths starts from a minimum at about -4.3 eV in r²SCAN+rVV10, which lies below the bound molecule but wasn't counted as whole. A molecule that settles there is held more firmly, and may face higher barriers, than is given."}, {"member": "bare W(110)", "note": "SiH₂(NEt₂)₂ → SiH(NEt₂)₂* + H*. The bound molecule comes within 2.5 Å of its periodic image, so its energy includes that contact.", "r²SCAN+rVV10": -3.96, "rev-vdW-DF2": -3.4, "optB88-vdW": -3.29}, {"member": "methylated amorphous SiO₂ (a model of SiOCH), with 2.8 Si–CH₃ and 1.4 OH per nm²", "note": "O–H* + SiH₂(NEt₂)₂ → O–SiH₂(NEt₂)* + HNEt₂.", "r²SCAN+rVV10": -0.59, "rev-vdW-DF2": -0.55, "optB88-vdW": -0.88, "HSE06-D3(BJ)": -0.63, "ωB97M-V": -0.65}], "agreement": {"margin": 0.03, "all methods": {"on_each_member's_sign": {"agree": 5, "disagree": 0}, "on_each_pair's_order": {"agree": 9, "disagree": 1}}, "rev-vdW-DF2 against r²SCAN+rVV10": {"on_each_member's_sign": {"agree": 5, "disagree": 0}, "on_each_pair's_order": {"agree": 10, "disagree": 0}, "mean_difference": 0.264, "mean_absolute_difference_as_percent_of_the_mean_size": 17.1, "mean_absolute_difference_in_changes_between_members_as_percent_of_their_mean_size": 16.6}, "optB88-vdW against r²SCAN+rVV10": {"on_each_member's_sign": {"agree": 5, "disagree": 0}, "on_each_pair's_order": {"agree": 9, "disagree": 1}, "mean_difference": 0.134, "mean_absolute_difference_as_percent_of_the_mean_size": 25.0, "mean_absolute_difference_in_changes_between_members_as_percent_of_their_mean_size": 27.8}, "HSE06-D3(BJ) against r²SCAN+rVV10": {"on_each_member's_sign": {"agree": 3, "disagree": 0}, "on_each_pair's_order": {"agree": 3, "disagree": 0}, "mean_difference": -0.0467, "mean_absolute_difference_as_percent_of_the_mean_size": 8.8, "mean_absolute_difference_in_changes_between_members_as_percent_of_their_mean_size": 9.7}, "ωB97M-V against r²SCAN+rVV10": {"on_each_member's_sign": {"agree": 3, "disagree": 0}, "on_each_pair's_order": {"agree": 3, "disagree": 0}, "mean_difference": 0.0167, "mean_absolute_difference_as_percent_of_the_mean_size": 8.3, "mean_absolute_difference_in_changes_between_members_as_percent_of_their_mean_size": 9.7}}}, {"quantity": "the fastest reaction's barrier from the bound molecule, in eV", "methods_and_checks": ["Plane-wave PAW DFT on slabs in the DFT code. Learned potentials proposed the structures, r²SCAN+rVV10 converged them, and any other method is a single point on those. Energies have no zero-point terms. The fastest of the searched reactions is taken for each member, by transition-state theory at 250 °C and 10 Pa, so its sort can change along the series. No rate can exceed the gas's collisions with a site. A star marks what is bound to the surface, and an amorphous face is one small patch, whose sites may not be typical. A product can fall back until its by-product leaves, or until a further step uses it up, which is assumed to take a second. An H atom that splits off an arriving molecule on a metal is assumed not to return. This method's transition states missed our check against measurements: r²SCAN+rVV10 put 18 of 19, mostly of small molecules on silicon and metals, lower against the gas than experiments do, and was off by 0.38 eV on average (76% of their mean size, or 3.7 decades in a rate at 250 °C), and rev-vdW-DF2 by 0.30 eV (59%). A second check judged r²SCAN+rVV10's mean errors by pass marks that we fixed beforehand. Its measurements are mostly of small molecules, and its desorptions mostly of weakly bound ones, near 200 K. The 55 free-energy barriers to desorption from metals were 22% off, mostly too high, which passes, but is no better than guessing one value for all (rev-vdW-DF2 was 30% off, mostly too low, and misses). Without Au and Ag r²SCAN+rVV10's error is 32%, which would miss. The 31 on bare oxides and graphite were 18% off, which passes (rev-vdW-DF2 was 29% off, and misses). The 20 prefactors of desorption were 1.5 decades off, mostly too high, which only just passes, but is no better than guessing one value for all. The 16 free-energy barriers to a first reaction on metals were 26% off, mostly too low, which misses (rev-vdW-DF2 was 26% off, mostly too low, and misses). The 14 free-energy barriers to a layer's decomposition on metals were 51% off, mostly too high, which misses, and is no better than guessing one value for all (rev-vdW-DF2 was 50% off, and misses). The worst was four times too high, in a perfect layer that left its fragments no free site, and 3 more layers gave no value. The 10 chances that a precursor reacts at a collision were 4.2 decades off, too high in 8, which misses, and is no better than guessing one value for all (rev-vdW-DF2 was 4.0 decades off, too high in 8, and misses). About half of those references are our estimates from the dose that saturates a face, whereas the calculation is for its best site. The 12 chances that H₂ or CH₄ reacts at a collision with a metal were 1.6 decades off, too high in 12, which passes (rev-vdW-DF2 was 1.0 decades off, too high in 10, and passes). The 43 full layers' densities were 27% off, which misses. On metals the outcome was right for 42 of 43 molecules that react on heating, and 18 of 27 that leave whole, which misses. Another 5 of its slowest cases hadn't ended. No rate was checked for a precursor of Mo, Ru or Hf, on a native oxide, or for any precursor on a layer. These are calculated steps on ideal slabs, and no forecast of whether or where a film grows, even where the methods agree. A rule that we built on such steps called 22 of 50 published cases of selective deposition rightly (44%), where always saying “no selectivity” gets 25."], "members": [{"member": "amorphous SiO₂ with 4.1 OH per nm²", "note": "O–H* + SiH₂(NEt₂)₂ → O–SiH₂(NEt₂)* + HNEt₂. Its top is a saddle that a separate search of ours found, and wasn't converged again here. ", "r²SCAN+rVV10": 0.17, "rev-vdW-DF2": 0.18, "optB88-vdW": 0.25, "HSE06-D3(BJ)": 0.27, "ωB97M-V": 0.19}, {"member": "amorphous Si₃N₄ with 4.3 NH₂ and 4.3 NH per nm²", "note": "N–H* + SiH₂(NEt₂)₂ → N–SiH₂(NEt₂)* + HNEt₂. Its cell is the wider one.", "r²SCAN+rVV10": 1.36, "rev-vdW-DF2": 1.3, "optB88-vdW": 1.44, "HSE06-D3(BJ)": 1.34, "ωB97M-V": 1.55}, {"member": "bare Cu(111)", "note": "SiH₂(NEt₂)₂ → SiH(NEt₂)₂* + H*. Its cell is the wider one.", "r²SCAN+rVV10": 0.08, "rev-vdW-DF2": 0.09, "optB88-vdW": 0.11}, {"member": "bare W(110)", "note": "SiH₂(NEt₂)₂ → SiH(NEt₂)₂* + H*. The bound molecule comes within 2.5 Å of its periodic image, so its energy includes that contact.", "r²SCAN+rVV10": 0.11, "rev-vdW-DF2": 0.1, "optB88-vdW": 0.11}, {"member": "methylated amorphous SiO₂ (a model of SiOCH), with 2.8 Si–CH₃ and 1.4 OH per nm²", "note": "O–H* + SiH₂(NEt₂)₂ → O–SiH₂(NEt₂)* + HNEt₂.", "r²SCAN+rVV10": 0.44, "rev-vdW-DF2": 0.41, "optB88-vdW": 0.41, "HSE06-D3(BJ)": 0.47, "ωB97M-V": 0.42}], "agreement": {"margin": 0.03, "all methods": {"on_each_member's_sign": {"agree": 5, "disagree": 0}, "on_each_pair's_order": {"agree": 9, "disagree": 0, "too_close_to_tell": 1}}, "rev-vdW-DF2 against r²SCAN+rVV10": {"on_each_member's_sign": {"agree": 5, "disagree": 0}, "on_each_pair's_order": {"agree": 9, "disagree": 0, "too_close_to_tell": 1}, "mean_difference": -0.016, "mean_absolute_difference_as_percent_of_the_mean_size": 5.6, "mean_absolute_difference_in_changes_between_members_as_percent_of_their_mean_size": 6.2}, "optB88-vdW against r²SCAN+rVV10": {"on_each_member's_sign": {"agree": 5, "disagree": 0}, "on_each_pair's_order": {"agree": 9, "disagree": 0, "too_close_to_tell": 1}, "mean_difference": 0.032, "mean_absolute_difference_as_percent_of_the_mean_size": 10.2, "mean_absolute_difference_in_changes_between_members_as_percent_of_their_mean_size": 10.4}, "HSE06-D3(BJ) against r²SCAN+rVV10": {"on_each_member's_sign": {"agree": 3, "disagree": 0}, "on_each_pair's_order": {"agree": 3, "disagree": 0}, "mean_difference": 0.0367, "mean_absolute_difference_as_percent_of_the_mean_size": 7.6, "mean_absolute_difference_in_changes_between_members_as_percent_of_their_mean_size": 10.1}, "ωB97M-V against r²SCAN+rVV10": {"on_each_member's_sign": {"agree": 3, "disagree": 0}, "on_each_pair's_order": {"agree": 3, "disagree": 0}, "mean_difference": 0.0633, "mean_absolute_difference_as_percent_of_the_mean_size": 11.7, "mean_absolute_difference_in_changes_between_members_as_percent_of_their_mean_size": 17.6}}}, {"quantity": "the fastest reaction's effective free-energy barrier G at 250 °C and 10 Pa, in eV, such that its rate for a site is (kT/h) exp(−G/kT)", "methods_and_checks": ["Plane-wave PAW DFT on slabs in the DFT code. Learned potentials proposed the structures, r²SCAN+rVV10 converged them, and any other method is a single point on those. Energies have no zero-point terms. The fastest of the searched reactions is taken for each member, by transition-state theory at 250 °C and 10 Pa, so its sort can change along the series. No rate can exceed the gas's collisions with a site. A star marks what is bound to the surface, and an amorphous face is one small patch, whose sites may not be typical. A product can fall back until its by-product leaves, or until a further step uses it up, which is assumed to take a second. An H atom that splits off an arriving molecule on a metal is assumed not to return. This method's transition states missed our check against measurements: r²SCAN+rVV10 put 18 of 19, mostly of small molecules on silicon and metals, lower against the gas than experiments do, and was off by 0.38 eV on average (76% of their mean size, or 3.7 decades in a rate at 250 °C), and rev-vdW-DF2 by 0.30 eV (59%). A second check judged r²SCAN+rVV10's mean errors by pass marks that we fixed beforehand. Its measurements are mostly of small molecules, and its desorptions mostly of weakly bound ones, near 200 K. The 55 free-energy barriers to desorption from metals were 22% off, mostly too high, which passes, but is no better than guessing one value for all (rev-vdW-DF2 was 30% off, mostly too low, and misses). Without Au and Ag r²SCAN+rVV10's error is 32%, which would miss. The 31 on bare oxides and graphite were 18% off, which passes (rev-vdW-DF2 was 29% off, and misses). The 20 prefactors of desorption were 1.5 decades off, mostly too high, which only just passes, but is no better than guessing one value for all. The 16 free-energy barriers to a first reaction on metals were 26% off, mostly too low, which misses (rev-vdW-DF2 was 26% off, mostly too low, and misses). The 14 free-energy barriers to a layer's decomposition on metals were 51% off, mostly too high, which misses, and is no better than guessing one value for all (rev-vdW-DF2 was 50% off, and misses). The worst was four times too high, in a perfect layer that left its fragments no free site, and 3 more layers gave no value. The 10 chances that a precursor reacts at a collision were 4.2 decades off, too high in 8, which misses, and is no better than guessing one value for all (rev-vdW-DF2 was 4.0 decades off, too high in 8, and misses). About half of those references are our estimates from the dose that saturates a face, whereas the calculation is for its best site. The 12 chances that H₂ or CH₄ reacts at a collision with a metal were 1.6 decades off, too high in 12, which passes (rev-vdW-DF2 was 1.0 decades off, too high in 10, and passes). The 43 full layers' densities were 27% off, which misses. On metals the outcome was right for 42 of 43 molecules that react on heating, and 18 of 27 that leave whole, which misses. Another 5 of its slowest cases hadn't ended. No rate was checked for a precursor of Mo, Ru or Hf, on a native oxide, or for any precursor on a layer. These are calculated steps on ideal slabs, and no forecast of whether or where a film grows, even where the methods agree. A rule that we built on such steps called 22 of 50 published cases of selective deposition rightly (44%), where always saying “no selectivity” gets 25."], "members": [{"member": "amorphous SiO₂ with 4.1 OH per nm²", "note": "O–H* + SiH₂(NEt₂)₂ → O–SiH₂(NEt₂)* + HNEt₂. Its top is a saddle that a separate search of ours found, and wasn't converged again here. In r²SCAN+rVV10 that rate is 10^3.9 s⁻¹.", "r²SCAN+rVV10": 0.95, "rev-vdW-DF2": 0.99, "optB88-vdW": 0.91, "HSE06-D3(BJ)": 0.96, "ωB97M-V": 0.97}, {"member": "amorphous Si₃N₄ with 4.3 NH₂ and 4.3 NH per nm²", "note": "N–H* + SiH₂(NEt₂)₂ → N–SiH₂(NEt₂)* + HNEt₂. In r²SCAN+rVV10 that rate is 10^-7.7 s⁻¹. Its cell is the wider one.", "r²SCAN+rVV10": 2.15, "rev-vdW-DF2": 2.2, "optB88-vdW": 2.02, "HSE06-D3(BJ)": 2.03, "ωB97M-V": 2.23}, {"member": "bare Cu(111)", "note": "SiH₂(NEt₂)₂ → SiH(NEt₂)₂* + H*. In r²SCAN+rVV10 that rate is 10^4.2 s⁻¹. By r²SCAN+rVV10 at 250 °C its H could return within a second, so its rate holds only if that H is carried off. Its cell is the wider one.", "r²SCAN+rVV10": 0.91, "rev-vdW-DF2": 0.91, "optB88-vdW": 0.91}, {"member": "bare Mo(110)", "note": "SiH₂(NEt₂)₂ → SiH(NEt₂)₂* + H*. A path with no barrier was found. In r²SCAN+rVV10 that rate is 10^4.2 s⁻¹. Even unreacted, the molecule stays bound for over a second. The bound molecule comes within 2.4 Å of its periodic image, so its energy includes that contact.", "r²SCAN+rVV10": 0.91, "rev-vdW-DF2": 0.91, "optB88-vdW": 0.91}, {"member": "bare Ru(0001)", "note": "SiH₂(NEt₂)₂ → SiH(NEt₂)₂* + H*. A path with no barrier was found. In r²SCAN+rVV10 that rate is 10^4.2 s⁻¹. Its cell is the wider one. One of its paths starts from a minimum at about -4.3 eV in r²SCAN+rVV10, which lies below the bound molecule but wasn't counted as whole. A molecule that settles there is held more firmly, and may face higher barriers, than is given.", "r²SCAN+rVV10": 0.91, "rev-vdW-DF2": 0.91, "optB88-vdW": 0.91}, {"member": "bare W(110)", "note": "SiH₂(NEt₂)₂ → SiH(NEt₂)₂* + H*. In r²SCAN+rVV10 that rate is 10^4.2 s⁻¹. By r²SCAN+rVV10 at 250 °C its H could return within a second, so its rate holds only if that H is carried off. Even unreacted, the molecule stays bound for over a second. The bound molecule comes within 2.5 Å of its periodic image, so its energy includes that contact.", "r²SCAN+rVV10": 0.91, "rev-vdW-DF2": 0.91, "optB88-vdW": 0.91}, {"member": "methylated amorphous SiO₂ (a model of SiOCH), with 2.8 Si–CH₃ and 1.4 OH per nm²", "note": "O–H* + SiH₂(NEt₂)₂ → O–SiH₂(NEt₂)* + HNEt₂. In r²SCAN+rVV10 that rate is 10^1.1 s⁻¹.", "r²SCAN+rVV10": 1.24, "rev-vdW-DF2": 1.28, "optB88-vdW": 0.97, "HSE06-D3(BJ)": 1.2, "ωB97M-V": 1.18}], "agreement": {"margin": 0.05, "all methods": {"on_each_member's_sign": {"agree": 7, "disagree": 0}, "on_each_pair's_order": {"agree": 11, "disagree": 0, "too_close_to_tell": 10}}, "rev-vdW-DF2 against r²SCAN+rVV10": {"on_each_member's_sign": {"agree": 7, "disagree": 0}, "on_each_pair's_order": {"agree": 11, "disagree": 0, "too_close_to_tell": 10}, "mean_difference": 0.0186, "mean_absolute_difference_as_percent_of_the_mean_size": 1.6, "mean_absolute_difference_in_changes_between_members_as_percent_of_their_mean_size": 6.1}, "optB88-vdW against r²SCAN+rVV10": {"on_each_member's_sign": {"agree": 7, "disagree": 0}, "on_each_pair's_order": {"agree": 11, "disagree": 0, "too_close_to_tell": 10}, "mean_difference": -0.0629, "mean_absolute_difference_as_percent_of_the_mean_size": 5.5, "mean_absolute_difference_in_changes_between_members_as_percent_of_their_mean_size": 25.1}, "HSE06-D3(BJ) against r²SCAN+rVV10": {"on_each_member's_sign": {"agree": 3, "disagree": 0}, "on_each_pair's_order": {"agree": 3, "disagree": 0}, "mean_difference": -0.05, "mean_absolute_difference_as_percent_of_the_mean_size": 3.9, "mean_absolute_difference_in_changes_between_members_as_percent_of_their_mean_size": 10.8}, "ωB97M-V against r²SCAN+rVV10": {"on_each_member's_sign": {"agree": 3, "disagree": 0}, "on_each_pair's_order": {"agree": 3, "disagree": 0}, "mean_difference": 0.0133, "mean_absolute_difference_as_percent_of_the_mean_size": 3.7, "mean_absolute_difference_in_changes_between_members_as_percent_of_their_mean_size": 11.7}}}]}